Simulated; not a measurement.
{"formula": "Ru2TiSn", "space_group": "Fm-3m", "property": "Seebeck coefficient against doping and temperature", "of": {"carriers": "electrons"}, "method": {"name": "Boltzmann equation at a constant relaxation time, on r²SCAN's bands with spin–orbit coupling", "program": "The DFT code and BoltzTraP2 26.3.1", "known_error": "In our tests on six undoped semimetals at 300 K, it had the wrong sign in four, and missed the measured coefficients by 9 to 177 μV/K. In later tests with the DFT code on ScAs and WSi₂, whose bands overlap by over 1 eV, it had the right signs, and missed their small coefficients by up to 7 μV/K. In our tests on 18 doped crystals with gaps under 1 eV in r²SCAN, it missed 76 measured coefficients by 24 μV/K in the median, and nine in ten by under 100."}, "notes": ["BoltzTraP2 interpolated the bands from 171 k-points that symmetry leaves distinct, and misses further points near the edges by about 2 meV.", "In an intermetallic compound of a transition metal, HSE06 can make the gap far too wide.", "The undoped values hang on the gap, and the coefficient above all on the assumption that electrons and holes have the same relaxation time.", "Each mass is that of one parabolic band with as many electrons and the same conductivity or Seebeck coefficient. Those are of the electrons alone, and count the undoped crystal's own among them.", "While one sign of carrier conducts, the coefficient depends on how the relaxation time changes with energy, and not on its length. The second set of values has scattering in proportion to the density of states, which in doped crystals missed measurements by more, nearly always falling short, and sometimes had the wrong sign.", "Doping only moves the Fermi level in the static crystal's bands, which is crude at 10²¹ per cm³. Phonon drag and polarons are left out, and whether the crystal can be so doped or so heated isn't calculated.", "The remaining notes are on the crystal's structure and ground state.", "In an intermetallic compound, boride, carbide or silicide of a transition metal, the gap in r²SCAN can be too wide as well as too narrow."], "caution": "Some of these results are doubtful; see the notes after them.", "values": {"net_doping_per_cm3": [1e+18, 1e+19, 1e+20, 1e+21], "seebeck_coefficient_microvolt_per_K": {"300 K": [122, -232, -306, -138], "600 K": [88, 69, -155, -202], "900 K": [73, 68, 5, -209]}, "seebeck_coefficient_with_scattering_by_density_of_states_microvolt_per_K": {"300 K": [258, 300, -124, -93], "600 K": [144, 152, 199, -32], "900 K": [109, 112, 134, 144]}, "conductivity_over_relaxation_time_1e18_per_ohm_m_s": {"300 K": [0.46, 0.42, 2.7, 26], "600 K": [4.6, 4.3, 4.0, 23], "900 K": [12, 11, 9.9, 21]}, "undoped_seebeck_coefficient_microvolt_per_K": {"300 K": 157, "600 K": 90, "900 K": 74}, "undoped_seebeck_coefficient_with_scattering_by_density_of_states_microvolt_per_K": {"300 K": 246, "600 K": 143, "900 K": 109}, "undoped_conductivity_over_relaxation_time_1e18_per_ohm_m_s": {"300 K": 0.5, "600 K": 4.6, "900 K": 12}, "undoped_carriers_of_each_sign_per_cm3": {"300 K": 2.8e+18, "600 K": 3.1e+19, "900 K": 9e+19}, "fermi_level_above_the_conduction_band_bottom_eV": {"300 K": [-0.11, -0.08, -0.02, 0.06], "600 K": [-0.17, -0.16, -0.1, 0.02], "900 K": [-0.23, -0.22, -0.18, -0.03]}, "conductivity_mass_in_electron_masses": {"300 K": [1.0, 1.0, 1.0, 1.1], "600 K": [1.2, 1.2, 1.2, 1.2], "900 K": [1.4, 1.4, 1.4, 1.5]}, "seebeck_mass_in_electron_masses": {"300 K": [5.0, 5.0, 5.1, 5.4], "600 K": [5.1, 5.1, 5.1, 5.1], "900 K": [4.8, 4.8, 4.8, 4.8]}, "highest_power_factor_over_relaxation_time_1e10_W_per_m_K2_s": {"300 K": 49, "600 K": 94, "900 K": 91}, "doping_at_that_power_factor_per_cm3": {"300 K": 1e+21, "600 K": 1e+21, "900 K": 1e+21}, "seebeck_coefficient_at_that_power_factor_microvolt_per_K": {"300 K": -140, "600 K": -202, "900 K": -209}, "gap_of_these_bands_eV": 0.14}, "structure": {"cell": {"a": 6.252}, "sites": [["Ru", "8c", 0.25, 0.25, 0.25], ["Ti", "4a", 0, 0, 0], ["Sn", "4b", 0.5, 0.5, 0.5]], "relaxed_in": "r²SCAN", "starting_structure": "a calculated one from the Materials Cloud three-dimensional crystals database, as copied in the data set Massive Atomic Diversity"}, "ground_state": {"method": "r²SCAN", "program": "dft", "energy_above_hull_meV_per_atom": 0, "magnetic_order": "none"}, "notes_on_the_results": {"notes": ["The undoped crystal's own electrons and holes change the coefficient by 10 μV/K or more up to 10¹⁹ per cm³ at 300 K, up to 10²⁰ at 600 K and up to 10²¹ at 900 K, and the second set's often at heavier doping and lower temperature too. Those values, of which some even have their sign reversed, hang on the gap, and on giving electrons and holes the same relaxation time. HSE06 gives these bands a gap of 0.66 eV.", "The bands have a gap of 0.14 eV, against a gap of 0.14 eV without spin–orbit coupling. A narrow gap or an overlap can change much with the method, and these results with it.", "Within 0.3 eV of their bottom, the conduction bands have minima at X (3 valleys) and at X (3 valleys, 0.03 eV higher). Valleys with a barrier of under 15 meV between them count as one.", "The highest power factor is sought among the dopings of 10¹⁷ to 10²¹ per cm³ that give the coefficient the carriers' own sign, and leave the Fermi level within 0.5 eV of the gap. At 600 and 900 K it is still rising at one of those limits."]}, "run_times": {"this_property": ["r²SCAN+SOC single point with band energies, 4 runs (4 atoms, 7×7×7 k-mesh): from 5 s (bands at 24 k-points) to 14 s (bands at 85 k-points) on 4 vCPUs, summing to 46 s.", "BoltzTraP2, band interpolation and Boltzmann transport (4 atoms, 8 bands, 171 irreducible k-points): 22 s on 4 vCPUs (AMD EPYC).", "BoltzTraP2, band interpolation and search for valleys (4 atoms, 8 bands, 171 irreducible k-points): 21 s on 4 vCPUs (AMD EPYC).", "Together these used 5.9 vCPU-minutes."]}}